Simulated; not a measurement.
{"formula": "Y3Ga5O12", "space_group": "Ia-3d", "property": "the elastic constants, and the bulk, shear and Young's moduli", "method": {"name": "small strains, starting from the crystal as relaxed in BLYP", "program": "our DFT code", "run_in": "BLYP", "as_run": ["Our DFT code strained the relaxed crystal, in BLYP."], "in_general": "The cell is strained slightly along each independent direction, its atoms are relaxed, and the elastic constants are read from the stresses, in the ground state's own method and magnetic order. The moduli are Hill's means for a dense polycrystal at 0 K. They say how a perfect crystal gives at first, and nothing of when it yields or breaks. Our DFT code, VASP or ABINIT gives the forces and stresses, and our own scripts fit the constants to them. Outside our DFT code they also relax the atoms, and they correct VASP's stress for its cutoff."}, "notes": ["Our DFT code strained the relaxed crystal, in BLYP."], "values": {"bulk_modulus_in_GPa": 144, "shear_modulus_in_GPa": 78, "Young's_modulus_in_GPa": 199}, "structure": {"cell": {"a": 12.531}, "sites": [["Y", "24c", 0.125, 0, 0.25], ["Ga", "16a", 0, 0, 0], ["Ga", "24d", 0.375, 0, 0.25], ["O", "96h", 0.0266, 0.0549, 0.6508]], "relaxed_in": "BLYP", "starting_structure": "a measured one from the Crystallography Open Database"}, "notes_on_the_results": {"notes": ["Elastic constants in GPa (atoms relaxed under strains of about 1%): C₁₁ = 238, C₁₂ = 96.8, C₄₄ = 83.9.", "A polycrystal, by Hill's mean: bulk modulus 144 GPa, shear modulus 78.3 GPa, Young's modulus 199 GPa, Poisson's ratio 0.27."]}, "run_times": {"this_calculation": ["Our DFT code, BLYP relaxation in a fixed cell for the elastic constants, 2 runs (80 atoms, 3×3×3 k-mesh, 6 steps): 1.8 to 3.5 min each on 16 vCPUs (AMD EPYC)."]}}